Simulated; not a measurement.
{"formula": "Mg2ZnAs2", "space_group": "P3m1", "property": "infrared spectrum", "method": {"name": "r²SCAN, from the harmonic vibrations at Γ and the Born charges", "program": "dft", "known_error": "In our tests of r²SCAN on 200 measured infrared and Raman lines of 41 crystals, half of the frequencies were within 1.6% and nine in ten within 7%, soft ones worst, but no intensity was compared with a measurement."}, "notes": ["By symmetry, the optical modes are 4A1 + 4E, seen in both Raman and infrared spectra.", "Only a few kinds of bond are examined in naming a mode's motion, so it may also stretch others.", "The lines are at their harmonic, transverse frequencies. Stability away from Γ wasn't calculated. Intensities are areas, averaged over directions and for a mole of the formula as it's written. A relative one has the largest as 100. Brackets give the direction of the field that is absorbed. Only the main shares of the kinetic energy are given."], "values": {"infrared_active_lines": 8, "strongest_line_cm-1": 151, "its_intensity_km_per_mol": 764, "total_intensity_km_per_mol": 2380, "highest_polar_longitudinal_frequency_cm-1": 317, "lines": [{"frequency_cm-1": 93, "symmetry": "E (⊥ c)", "relative_intensity": 13, "raman_active": true, "kinetic_energy": "As 66%, Mg 18%, Zn 15%"}, {"frequency_cm-1": 128, "symmetry": "A1 (∥ c)", "relative_intensity": 41, "raman_active": true, "kinetic_energy": "Zn 63%, As 32%", "motion": "stretches Zn–As"}, {"frequency_cm-1": 151, "symmetry": "E (⊥ c)", "relative_intensity": 100, "raman_active": true, "kinetic_energy": "Mg 82%, As 17%", "motion": "stretches Mg–As"}, {"frequency_cm-1": 171, "symmetry": "E (⊥ c)", "relative_intensity": 39, "raman_active": true, "kinetic_energy": "Zn 59%, As 39%", "motion": "stretches Zn–As"}, {"frequency_cm-1": 172, "symmetry": "A1 (∥ c)", "relative_intensity": 2, "raman_active": true, "kinetic_energy": "As 94%"}, {"frequency_cm-1": 203, "symmetry": "A1 (∥ c)", "relative_intensity": 63, "raman_active": true, "kinetic_energy": "Mg 79%", "motion": "stretches Mg–As"}, {"frequency_cm-1": 292, "symmetry": "E (⊥ c)", "relative_intensity": 53, "raman_active": true, "kinetic_energy": "Mg 79%, As 21%", "motion": "stretches Mg–As"}, {"frequency_cm-1": 308, "symmetry": "A1 (∥ c)", "relative_intensity": 1, "raman_active": true, "kinetic_energy": "Mg 93%", "motion": "stretches Mg–As"}]}, "structure": {"cell": {"a": 4.142, "c": 6.735}, "sites": [["Mg", "1a", 0, 0, 0], ["Mg", "1b", "1/3", "2/3", 0.3626], ["Zn", "1c", "2/3", "1/3", 0.7362], ["As", "1a", 0, 0, 0.6083], ["As", "1c", "2/3", "1/3", 0.1384]], "relaxed_in": "r²SCAN", "starting_structure": "a calculated one from the Materials Project"}, "ground_state": {"method": "r²SCAN", "program": "dft", "energy_above_hull_meV_per_atom": 9, "magnetic_order": "none"}, "notes_on_the_results": {"notes": ["The Born charges, as means over directions and each element's atoms, are 2.28 for Mg, 1.97 for Zn and −3.27 for As. A line's dipole needn't follow from the mean Born charges, since their principal values run from 1.50 to 3.19 for Mg.", "The remaining notes are on the crystal's structure and ground state.", "At its size, the gap in r²SCAN is typically 20 to 40% too narrow, by our tests, and can be under half the real one."]}, "run_times": {"this_property": ["r²SCAN DFPT Γ-point phonons, permittivity and Born charges with their ground state (5 atoms, 288 k-points, 1,536-point k-mesh for the density and further k-points of its own for the field's response): 1.7 min on 4 vCPUs (AMD EPYC)."]}}